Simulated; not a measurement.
{"formula": "NdFeO3", "space_group": "Pnma", "property": "surface energy and band edges", "of": {"face": "(0 1 0)", "terminations": ["half a plane of O, with Fe at 0.36 Å beneath it as cut", "half a plane of O, with NdO at 1.58 Å beneath it as cut"]}, "method": {"name": "r²SCAN+U (U = 2.5 eV on Fe) on a slab, with HSE06 for the band edges that are marked so", "program": "our DFT code"}, "notes": ["The cut leaves half of one plane on each side, and a face that ends in a whole plane can have very different values.", "The cut breaks 16.3 Nd–O (2.40 to 2.74 Å) and 13.0 Fe–O (2.01 to 2.03 Å) bonds per nm², for the two new faces together.", "The slab's two sides differ, so its energy and stress are their means, and any pair of numbers is in the order of the terminations.", "With a U, the d or f electrons at a face may have several states, and no other was sought.", "The slab is bare and stoichiometric. A learned potential (PET-OMat) chose its cut and starting positions, from which r²SCAN+U relaxed it, with its middle held.", "The remaining notes are on the crystal's structure and ground state.", "Nd is calculated as trivalent, with its 4f electrons held in the core, so their moment and levels are left out. Its PAW file is pslibrary's, regenerated with an added f projector that was set by agreement with VASP.", "In our tests on oxides, the gap in r²SCAN with a U missed measured ones by 0.5 eV on average, and was about as often too wide as too narrow.", "r²SCAN+U can choose the wrong magnetic order, or give one to a crystal that really has none."], "caution": "Some of these results are doubtful; see the notes after them.", "values": {"mean_surface_energy_J_per_m2": null, "ionisation_energy_eV": null, "electron_affinity_eV": null}, "structure": {"cell": {"a": 5.62, "b": 7.786, "c": 5.458}, "sites": [["Nd", "4c", 0.0526, 0.25, 0.4872], ["Fe", "4a", 0, 0, 0], ["O", "4c", 0.4758, 0.25, 0.5879], ["O", "8d", 0.2065, 0.5468, 0.7064]], "relaxed_in": "r²SCAN+U (U = 2.5 eV on Fe)", "starting_structure": "a measured one from the Crystallography Open Database", "slab": {"atoms": 120, "thickness_A": 23.4, "surface_cell": {"a": 5.62, "b": 10.92, "gamma": 90.0}}}, "ground_state": {"method": "r²SCAN+U", "program": "our DFT code", "energy_above_hull_meV_per_atom": 0, "magnetic_order_without_4f_moments": "antiferromagnetic"}, "notes_on_the_results": {"notes": ["The slab, or the cell that it's set against, may not have kept the crystal's state of spins and orbitals, since the slab has under a quarter of that cell's gap. So its figures are unreliable, and none is given as a value."], "on_the_method": {"known_error": "None applies, since it gives no value."}}, "run_times": {"this_property": ["The learned potential PET-OMat, first guess at the structure, which DFT may not use (20 atoms): 9 s on 4 vCPUs (Intel Xeon).", "The learned potential PET-OMat, screening and relaxations of candidate slabs, 4 runs (at most 96 atoms): from 85 s (1 face) to 4.7 min (12 faces) on 16 vCPUs (AMD EPYC), summing to 9.1 min.", "Our DFT code, r²SCAN+U relaxation in a fixed cell, 2 runs (40 atoms, 9 k-points, spin-polarised, cell with vacuum, 6 steps): 46 s to 1.7 min each on 16 vCPUs.", "Our DFT code, r²SCAN+U single point, 4 runs (spin-polarised): from 13 s (20 atoms, 60 k-points) to 1.9 min (40 atoms, 12 k-points, cell with vacuum) on 4 vCPUs (AMD EPYC), summing to 4.6 min.", "Our DFT code, r²SCAN+U relaxation in a fixed cell, 4 runs (spin-polarised, cell with vacuum): from 65 s (60 atoms, 9 k-points, 5 steps) to 10 min (120 atoms, 12 k-points, 7 steps) on 16 vCPUs (AMD EPYC), summing to 20 min.", "Our DFT code, r²SCAN+U single point, 14 runs (spin-polarised): from 10 s (20 atoms, 4×4×4 k-mesh) to 34 min (60 atoms, 100 k-points, cell with vacuum) on 16 vCPUs, summing to 68 min.", "Our DFT code, r²SCAN+U single point with band energies, 3 runs (spin-polarised, cell with vacuum): from 2.4 min (60 atoms, 12 k-points, bands at 22 k-points) to 9.7 min (120 atoms, 15 k-points, bands at 22 k-points) on 16 vCPUs (AMD EPYC), summing to 15 min.", "Our DFT code, r²SCAN+U single point with band energies (20 atoms, 36 k-points, bands at 1 k-point, spin-polarised): 17 s on 4 vCPUs (AMD EPYC).", "Our DFT code, HSE06 single point with band energies (20 atoms, 36 k-points, bands at 4 k-points, spin-polarised): 4.9 min on 16 vCPUs (AMD EPYC).", "Our DFT code, HSE06 single point, 2 runs (40 atoms, 6 k-points, spin-polarised, cell with vacuum): 25 to 28 min each on 16 vCPUs (AMD EPYC).", "Our DFT code, HSE06 single point (80 atoms, 6 k-points, spin-polarised, cell with vacuum): 2.0 h on 32 vCPUs (AMD EPYC).", "Our DFT code, HSE06 single point, with its SCF unconverged (80 atoms, 6 k-points, spin-polarised, cell with vacuum): 16 min on 32 vCPUs (AMD EPYC).", "Together these used 117 vCPU-hours.", "These runs were for 4 cuts of its faces together."]}}